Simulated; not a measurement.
{"formula": "NiTe2", "space_group": "P-3m1", "property": "sound speeds, the Debye temperature, and rough estimates of the thermal conductivity", "method": {"name": "Christoffel's equation for sound, starting from the crystal as relaxed in revPBE+D3", "program": "dft", "run_in": "revPBE+D3", "by_quantity": ["Debye temperature, longitudinal speed of sound, transverse speed of sound: revPBE+D3, from the elastic constants"], "in_general": "The elastic constants, from strained cells in the ground state's own method, give the speeds and the Debye temperature. Cahill's model gives the conductivity of a glass, and Slack's formula a rough one for the crystal, with no scattering calculated and the anharmonicity guessed from Poisson's ratio. In our test on 51 measured crystals, with r²SCAN's elastic constants, Slack's was typically off by a factor of 2.6, either way. The ground state's own program gives the stresses. Our own scripts fit the elastic constants to them, and apply the published formulas."}, "caution": "Some of these results are doubtful; see the notes after them.", "structure": {"cell": {"a": 3.823, "c": 5.019}, "sites": [["Ni", "1a", 0, 0, 0], ["Te", "2d", "1/3", "2/3", 0.261]], "relaxed_in": "revPBE+D3", "starting_structure": "a measured one from the Crystallography Open Database"}, "values": {"longitudinal_sound_speed_of_a_polycrystal_in_km/s": 4.06, "shear_sound_speed_of_a_polycrystal_in_km/s": 2.26, "Debye_mean_of_the_sound_speeds_in_km/s": 2.46, "highest_sound_speed_in_any_direction_in_km/s": 4.64, "lowest_sound_speed_in_any_direction_in_km/s": 1.82, "acoustic_impedance_of_a_polycrystal_in_MRayl": 33.3, "Debye_temperature_from_the_elastic_constants_in_K": 265, "least_lattice_thermal_conductivity_at_300_K_by_Cahill's_model_in_W/(m_K)": 0.59, "lattice_thermal_conductivity_at_300_K_by_Slack's_formula_in_W/(m_K)": null}, "notes_on_the_results": {"notes": ["Sound, from the elastic constants by the DFT code's revPBE+D3: in a polycrystal 4.06 km/s lengthwise and 2.26 in shear, from a bulk modulus of 79.3 GPa, a shear modulus of 41.8 GPa and a density of 8.20 g/cm³. Its acoustic impedance is 33.3 MRayl.", "The three waves' speeds in km/s are 4.33, 2.93 and 1.82 along a; 3.58, 2.37 and 2.37 along c. Over all directions they range from 1.82 to 4.64.", "Debye temperature: 265 K, from a mean speed of 2.46 km/s, which is over the single crystal's directions and weights the slowest waves most.", "Cahill's model gives 0.59 W/(m K) at 300 K for the conductivity that its lattice would have as a glass, which is roughly the least that it could have.", "In revPBE+D3 it is a metal, whose electrons carry and scatter heat, so Slack's estimate is left out."], "on_the_method": {"caveats": ["D3's coefficients change steeply with this crystal's size, which may have given it a false cell, energy, modulus or magnetic order."]}}, "run_times": {"this_calculation": ["revPBE+D3 relaxation in a fixed cell for the elastic constants, 4 runs (3 atoms, 5,415 k-points): from 29 s (4 steps) to 34 s (5 steps) on 16 vCPUs (AMD EPYC), summing to 2.0 min."]}}